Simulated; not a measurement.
{"subject": "A step of wet etching: the Si–Ge bond of SiH₂(OH)–GeH₃, attacked in water by F⁻ with NH₄⁺, with 3 further water molecules", "context": "The cluster is a free molecule that stands for one site of SiGe, with no lattice to hold it. The etchant is met in ammonium fluoride. Clusters and etchants are crossed systematically, so this needn't be a workable etch, and one step's rate isn't a film's etch rate.", "cluster_smiles": "O[SiH2:1][GeH3:2]", "etchant_smiles": "[F-:3].[NH4+]", "numbered_atoms": "1 is the centre, 2 leaves it, and 3 or an atom like it attacks. Protons on N, O, S and halogens are free to move, so the names are of the starting forms.", "total_charge": 0, "method": {"search": "A learned potential (OrbMol-v2), with a correction for the solvent that we fitted to DFT, searched at random for the complexes, intermediates and saddles, with protons passing directly or by way of the other molecules. It kept only paths on which the named etchant breaks the named bond, though a water may bind the centre too, and which leave the cluster's other bonds whole. So an attack by another of the molecules, on another bond or on a capping group may be faster. Most of that search ran on a quicker network that we taught to copy the potential, which then refined the lowest. All structures are closed shells, so no path by way of radicals, or of the solid's own electrons and holes, was searched.", "structures_and_vibrations": "B3LYP-D4 in PySCF, in a C-PCM continuum of water with SMD's radii (but at least 2 Å for metals), then converged the lowest candidates, followed each saddle downhill to both its ends by relaxations in short steps, and gave the vibrations, by differences of its forces. Its basis is def2-SVP on H to F, and def2-TZVP on heavier atoms without the main groups' f functions, with diffuse functions on N, chalcogens and halogens. Every structure, vibration and energy here is from DFT or beyond. ", "energies": "Final energies are single points by PySCF, in the def2-TZVPD basis with density fitting, in SMD's continuum of water at 25 °C, with SMD18's radii for Br and I and at least 2 Å for each metal. Elements past Kr have def2's scalar-relativistic core potentials, and there is no other relativity, no spin–orbit coupling and no counterpoise correction. The second continuum is C-PCM, with 1.2 times the van der Waals radii (1.32 Å for H, and at least 2.4 Å for metals) and no surface tensions. The values in a vacuum are on the same structures. There most ions with two or more negative charges don't bind their last electrons, which only the basis holds in. CCSD(T) is a composite estimate of its basis limit in a vacuum, with ωB97M-V's solvation energy added: Hartree–Fock in quadruple zeta, MP2's correlation extrapolated from triple and quadruple zeta (both by PySCF), and Psi4's DLPNO-CCSD(T) less its local MP2 in triple zeta, with its normal cut-offs, but for a tight one on pairs and looser ones on triples. The bases are jun-cc-pV(n+d)Z for H, B to F and Al to Cl, cc-pwCVnZ for the d block, and aug-cc-pwCVnZ less its highest diffuse shell for the heavier p block, with core potentials from Cu on. The d block's outer cores and the heavier p block's d shells are correlated, and other cores are frozen. On 14 small reactions of ours, the local approximation was 0.014 eV (0.6% of their mean size) from canonical CCSD(T) on average, and at most 0.04 eV (3%), and bound every complex a little too weakly.", "charges_and_bond_orders": "Charges, Wiberg's bond orders (both in intrinsic atomic orbitals) and frontier levels are ωB97M-V's in SMD. Atoms are numbered by their lines in that point's own structure, and angles are in degrees.", "free_energies": "A free energy adds to each method's energy the zero-point and thermal terms of a rigid rotor and harmonic oscillator, with Grimme's free-rotor entropy for soft modes, at 1 mol/L. Each state is the lowest arrangement that was found for it, with no symmetry number or entropy of conformers, so values are for one bond. Changes of conformer and of hydrogen bonds, the moves of protons away from an intermediate's centre or within the reactants' and products' complexes, and a metal's uptake of water are all taken to be fast.", "barriers_and_rates": "The barrier is the largest rise in free energy along the path, from the separate reactants, their complex, or any intermediate that is reached before that rise's top. B3LYP-D4, with estimated thermal terms, judges which minima off the path are so reached. But where such a minimum seemed deep enough to raise the barrier, and its way in lay within about 30 kJ/mol of that top, ωB97M-V at 25 °C settles it for all methods. Every method's barrier is along the path that is lowest by ωB97M-V, which needn't be its own lowest. Rates are Eyring's, with no tunnelling or recrossing. The continuum is that of pure water at 25 °C at every temperature, which is a rough stand-in for a hot or concentrated bath, and its own entropy is counted in the energy. Bringing molecules together costs a gas's entropy here, so a barrier from the separate reactants probably grows too fast with temperature, by roughly 15 kJ/mol in 100 K, and these rates give no reliable activation energy."}, "known_errors": "These calculations missed their check against measurements, in every method. On 31 measured rates of molecules in water, ωB97M-V's barriers are 13 kJ/mol (17%) off on average, which is over a hundredfold in rate. It orders 49 of 53 clearly different pairs of molecules' rates rightly, but its differences are about as far off as the measured ones are large. Against 19 etch rates of Si, Ge and their compounds, each taken as one site's barrier, it's 27 kJ/mol (30%) off, and orders only 16 of 21 clear pairs rightly, so it doesn't predict selectivities. Its 22 activation energies are 30 kJ/mol (51%) too low on average. No molecule tested an oxidation, fluoride's attack on Si, or any bond of Si or Ge but Si–O, and nothing tested HfO₂, ZrO₂, a low-k film or any III–V compound but AlN. For bonds of Ge, ωB97M-V rightly makes SiGe slower than Si in TMAH, but with a barrier 40 kJ/mol (46%) too high. That of Ge in H₂O₂ is 57 (83%) too high, which wrongly makes it slower than Si there, though it really etches far faster. In our own tests, three new searches in place of the one, with an earlier and less thorough way of following them up, moved 102 barriers by 4 kJ/mol (6%) on average, 13 of them by over 10, and by at most 26. Converging and vibrating the structures again in a triple-zeta basis on every atom moved 21 smaller cases' barriers by 1.2 kJ/mol (1.4%) on average, and by at most 4. The forces leave out the grid's response. Adding it, on a finer grid, moved 34 structures' free energies by 0.3 kJ/mol on average (0.4% of a typical barrier), and by at most 3.", "separate_reactants": {"about": "The zero of every level is the cluster alone at 1 mol/L, and the etchant together with its waters at 1 mol/L, each in the continuum. That leaves out the coming together of F⁻ and NH₄⁺ from a dilute bath, whose free energy is −6 kJ/mol by ωB97M-V at 1 mol/L, from three waters round each. The etchant's waters are arranged as in a further search, for forms with fewer hydrogen bonds, whose softer vibrations lower the free energy. ", "cluster": {"centre": "Si2", "centre's_charge": 0.92, "centre's_neighbours": [{"atoms": "Si2–Ge3", "group": "GeH₃, which leaves", "length_ang": 2.392, "bond_order": 0.96, "charge": 0.18}, {"atoms": "Si2–O1", "group": "OH", "length_ang": 1.669, "bond_order": 0.75, "charge": -0.91, "hydrogen_bonds_accepted": 0, "angle_from_the_leaving_atom": 112}, {"atoms": "Si2–H5", "group": "H", "length_ang": 1.482, "bond_order": 0.93, "charge": -0.16, "angle_from_the_leaving_atom": 111}, {"atoms": "Si2–H6", "group": "H", "length_ang": 1.488, "bond_order": 0.9, "charge": -0.18, "angle_from_the_leaving_atom": 110}], "highest_filled_eV": -9.682, "lowest_empty_eV": 0.951}, "etchant_with_its_waters": {"molecules": "F⁻ + NH₄⁺ + 3 H₂O", "highest_filled_eV": -11.274, "imaginary_modes_counted_as_real_per_cm": ["50i", "33i", "23i", "15i"]}}, "mechanism": "associative: the centre takes a new group, and the bond breaks afterwards", "lowest_path_found": [{"point": "the reactants' complex", "molecules": "GeSiH₆O + F⁻ + NH₄⁺ + 3 H₂O", "free_energy_at_25_C_kJ_per_mol": {"ωB97M-V": 29.6, "PBE0-D3(BJ)": 21.6, "r²SCAN-D4": 21.7, "LC-ωPBE-D3(BJ)": 32.3, "ωB97M-V in C-PCM": 24.5}, "energy_without_thermal_terms_by_ωB97M-V_kJ_per_mol": -47.4, "centre": "Si2", "centre's_charge": 0.91, "centre's_neighbours": [{"atoms": "Si2–Ge3", "group": "GeH₃, which leaves", "length_ang": 2.396, "bond_order": 0.95, "charge": 0.17}, {"atoms": "Si2–O1", "group": "OH", "length_ang": 1.653, "bond_order": 0.77, "charge": -0.92, "hydrogen_bonds_accepted": 1, "angle_from_the_leaving_atom": 114}, {"atoms": "Si2–H10", "group": "H", "length_ang": 1.485, "bond_order": 0.93, "charge": -0.16, "angle_from_the_leaving_atom": 109}, {"atoms": "Si2–H11", "group": "H", "length_ang": 1.49, "bond_order": 0.9, "charge": -0.18, "angle_from_the_leaving_atom": 109}], "imaginary_modes_counted_as_real_per_cm": ["10i"]}, {"point": "saddle 1", "what": "Between the two ends of its descents, Si2–F4 forms.", "unstable_mode_per_cm": "115i", "that_mode_mostly_changes": ["Si2–F4"], "free_energy_at_25_C_kJ_per_mol": {"ωB97M-V": 49.4, "PBE0-D3(BJ)": 50.5, "r²SCAN-D4": 48.5, "LC-ωPBE-D3(BJ)": 54.7, "ωB97M-V in C-PCM": 45.1}, "energy_without_thermal_terms_by_ωB97M-V_kJ_per_mol": -23.2, "centre": "Si2", "centre's_charge": 0.93, "centre's_neighbours": [{"atoms": "Si2–Ge3", "group": "GeH₃, which leaves", "length_ang": 2.393, "bond_order": 0.94, "charge": 0.15}, {"atoms": "Si2–O1", "group": "OH", "length_ang": 1.693, "bond_order": 0.7, "charge": -0.87, "hydrogen_bonds_accepted": 1, "angle_from_the_leaving_atom": 120}, {"atoms": "Si2–F4", "group": "F", "length_ang": 2.156, "bond_order": 0.2, "charge": -0.66, "hydrogen_bonds_accepted": 2, "angle_from_the_leaving_atom": 86}, {"atoms": "Si2–H10", "group": "H", "length_ang": 1.515, "bond_order": 0.84, "charge": -0.24, "angle_from_the_leaving_atom": 97}, {"atoms": "Si2–H11", "group": "H", "length_ang": 1.484, "bond_order": 0.89, "charge": -0.18, "angle_from_the_leaving_atom": 116}]}, {"point": "intermediate 1", "what": "an adduct", "molecules": "GeSiH₆OF⁻ + NH₄⁺ + 3 H₂O", "free_energy_at_25_C_kJ_per_mol": {"ωB97M-V": 40.7, "PBE0-D3(BJ)": 40.2, "r²SCAN-D4": 41.3, "LC-ωPBE-D3(BJ)": 45.6, "ωB97M-V in C-PCM": 33.7}, "energy_without_thermal_terms_by_ωB97M-V_kJ_per_mol": -35.8, "centre": "Si2", "centre's_charge": 0.96, "centre's_neighbours": [{"atoms": "Si2–Ge3", "group": "GeH₃, which leaves", "length_ang": 2.406, "bond_order": 0.92, "charge": 0.12}, {"atoms": "Si2–O1", "group": "OH", "length_ang": 1.799, "bond_order": 0.53, "charge": -0.91, "hydrogen_bonds_accepted": 1, "angle_from_the_leaving_atom": 97}, {"atoms": "Si2–F4", "group": "F", "length_ang": 1.869, "bond_order": 0.35, "charge": -0.66, "hydrogen_bonds_accepted": 1, "angle_from_the_leaving_atom": 86}, {"atoms": "Si2–H10", "group": "H", "length_ang": 1.485, "bond_order": 0.9, "charge": -0.2, "angle_from_the_leaving_atom": 120}, {"atoms": "Si2–H11", "group": "H", "length_ang": 1.489, "bond_order": 0.9, "charge": -0.2, "angle_from_the_leaving_atom": 118}]}, {"point": "saddle 2", "what": "Between the two ends of its descents, Si2–Ge3 breaks.", "unstable_mode_per_cm": "37i", "that_mode_mostly_changes": ["Si2–Ge3"], "free_energy_at_25_C_kJ_per_mol": {"ωB97M-V": 45.6, "PBE0-D3(BJ)": 52.0, "r²SCAN-D4": 49.9, "LC-ωPBE-D3(BJ)": 73.9, "ωB97M-V in C-PCM": 37.5}, "energy_without_thermal_terms_by_ωB97M-V_kJ_per_mol": -22.5, "centre": "Si2", "centre's_charge": 1.37, "centre's_neighbours": [{"atoms": "Si2–Ge3", "group": "GeH₃, which leaves", "length_ang": 3.29, "bond_order": 0.22, "charge": -0.34}, {"atoms": "Si2–O1", "group": "OH", "length_ang": 1.646, "bond_order": 0.75, "charge": -0.9, "hydrogen_bonds_accepted": 1, "angle_from_the_leaving_atom": 87}, {"atoms": "Si2–F4", "group": "F", "length_ang": 1.653, "bond_order": 0.55, "charge": -0.62, "hydrogen_bonds_accepted": 0, "angle_from_the_leaving_atom": 174}, {"atoms": "Si2–H10", "group": "H", "length_ang": 1.471, "bond_order": 0.87, "charge": -0.2, "angle_from_the_leaving_atom": 73}, {"atoms": "Si2–H11", "group": "H", "length_ang": 1.47, "bond_order": 0.87, "charge": -0.2, "angle_from_the_leaving_atom": 78}], "other_imaginary_modes_counted_as_real_per_cm": ["18i"]}, {"point": "intermediate 2", "what": "an intermediate with the bond broken and a new group on the centre", "molecules": "SiH₃OF + GeH₃⁻ + NH₄⁺ + 3 H₂O", "free_energy_at_25_C_kJ_per_mol": {"ωB97M-V": 33.2, "PBE0-D3(BJ)": 36.9, "r²SCAN-D4": 31.8, "LC-ωPBE-D3(BJ)": 61.6, "ωB97M-V in C-PCM": 24.6}, "energy_without_thermal_terms_by_ωB97M-V_kJ_per_mol": -36.7, "centre": "Si2", "centre's_charge": 1.43, "centre's_neighbours": [{"atoms": "Si2–Ge3", "group": "GeH₃, which leaves", "length_ang": 4.25, "bond_order": 0, "charge": -0.35}, {"atoms": "Si2–O1", "group": "OH", "length_ang": 1.63, "bond_order": 0.81, "charge": -0.9, "hydrogen_bonds_accepted": 1, "angle_from_the_leaving_atom": 42}, {"atoms": "Si2–F4", "group": "F", "length_ang": 1.636, "bond_order": 0.59, "charge": -0.59, "hydrogen_bonds_accepted": 1, "angle_from_the_leaving_atom": 95}, {"atoms": "Si2–H10", "group": "H", "length_ang": 1.474, "bond_order": 0.88, "charge": -0.19, "angle_from_the_leaving_atom": 79}, {"atoms": "Si2–H11", "group": "H", "length_ang": 1.472, "bond_order": 0.9, "charge": -0.18, "angle_from_the_leaving_atom": 150}]}, {"point": "saddle 3", "what": "Between the two ends of its descents, H9 moves from O1 to Ge3.", "unstable_mode_per_cm": "1103i", "that_mode_mostly_changes": ["O1–H9", "Ge3–H9"], "free_energy_at_25_C_kJ_per_mol": {"ωB97M-V": 35.4, "PBE0-D3(BJ)": 33.8, "r²SCAN-D4": 23.3, "LC-ωPBE-D3(BJ)": 54.6, "ωB97M-V in C-PCM": 24.3}, "energy_without_thermal_terms_by_ωB97M-V_kJ_per_mol": -19.8, "centre": "Si2", "centre's_charge": 1.43, "centre's_neighbours": [{"atoms": "Si2–Ge3", "group": "GeH₃, which leaves", "length_ang": 4.156, "bond_order": 0, "charge": -0.15}, {"atoms": "Si2–O1", "group": "OH", "length_ang": 1.616, "bond_order": 0.85, "charge": -0.94, "hydrogen_bonds_accepted": 2, "angle_from_the_leaving_atom": 40}, {"atoms": "Si2–F4", "group": "F", "length_ang": 1.635, "bond_order": 0.59, "charge": -0.61, "hydrogen_bonds_accepted": 0, "angle_from_the_leaving_atom": 107}, {"atoms": "Si2–H10", "group": "H", "length_ang": 1.479, "bond_order": 0.87, "charge": -0.21, "angle_from_the_leaving_atom": 75}, {"atoms": "Si2–H11", "group": "H", "length_ang": 1.478, "bond_order": 0.88, "charge": -0.2, "angle_from_the_leaving_atom": 143}], "other_changing_bonds": [{"atoms": "O1–H9", "length_ang": 1.219, "bond_order": 0.41}, {"atoms": "Ge3–H9", "length_ang": 1.878, "bond_order": 0.51}]}, {"point": "the products' complex", "molecules": "SiH₂OF⁻ + GeH₄ + NH₄⁺ + 3 H₂O", "free_energy_at_25_C_kJ_per_mol": {"ωB97M-V": -52.9, "PBE0-D3(BJ)": -41.6, "r²SCAN-D4": -52.8, "LC-ωPBE-D3(BJ)": -42.0, "ωB97M-V in C-PCM": -56.3}, "energy_without_thermal_terms_by_ωB97M-V_kJ_per_mol": -112.3, "centre": "Si2", "centre's_charge": 1.41, "centre's_neighbours": [{"atoms": "Si2–Ge3", "group": "GeH₄, which leaves", "length_ang": 4.329, "bond_order": 0, "charge": 0.39}, {"atoms": "Si2–O1", "group": "O", "length_ang": 1.589, "bond_order": 0.96, "charge": -1.04, "hydrogen_bonds_accepted": 3}, {"atoms": "Si2–F4", "group": "F", "length_ang": 1.645, "bond_order": 0.57, "charge": -0.61, "hydrogen_bonds_accepted": 0}, {"atoms": "Si2–H10", "group": "H", "length_ang": 1.487, "bond_order": 0.85, "charge": -0.23}, {"atoms": "Si2–H11", "group": "H", "length_ang": 1.486, "bond_order": 0.85, "charge": -0.23}]}], "barrier": {"at_25_C_kJ_per_mol": {"ωB97M-V": 49.4, "PBE0-D3(BJ)": 52.0, "r²SCAN-D4": 49.9, "LC-ωPBE-D3(BJ)": 73.9, "ωB97M-V in C-PCM": 45.1}, "range_over_the_methods_kJ_per_mol": 28.8, "that_range_as_percent_of_ωB97M-V's_barrier": 58, "by_ωB97M-V_it_runs": "from the separate reactants to saddle 1", "its_parts_by_ωB97M-V_kJ_per_mol": {"energy_in_a_vacuum": -75.5, "the_continuum": 52.4, "zero_point_energy": 13.0, "thermal_enthalpy": -4.5, "minus_T_times_entropy": 64.1}, "the_same_rise_by_the_structures'_B3LYP-D4_kJ_per_mol": 58.7}, "rates": [{"celsius": 25, "barrier_by_ωB97M-V_kJ_per_mol": 49.4, "log10_of_the_rate_per_second_with_1_mol_per_L_of_etchant_with_its_parts_together": {"ωB97M-V": 4.1, "PBE0-D3(BJ)": 3.7, "r²SCAN-D4": 4.0, "LC-ωPBE-D3(BJ)": -0.2, "ωB97M-V in C-PCM": 4.9}}, {"celsius": 80, "barrier_by_ωB97M-V_kJ_per_mol": 60.8, "log10_of_the_rate_per_second_with_1_mol_per_L_of_etchant_with_its_parts_together": {"ωB97M-V": 3.9, "PBE0-D3(BJ)": 3.6, "r²SCAN-D4": 3.9, "LC-ωPBE-D3(BJ)": 0.3, "ωB97M-V in C-PCM": 4.5}}], "net_reaction": {"about": "That bond's reaction with the neutral reagent, between separate molecules in the continuum with no explicit water, each at 1 mol/L but for water, which is pure. Against eight measured equilibria, ωB97M-V's net reactions are 28 kJ/mol (109%) too favourable for the four in which HF replaces a borate's OH, and 6 (47%) off on average for the rest. Against the NBS tables (Wagman et al., J. Phys. Chem. Ref. Data 11, Suppl. 2, 1982), ωB97M-V in SMD hydrates a lone HF 14 kJ/mol (43%) too weakly, and a water 4 kJ/mol (16%) too strongly, which by itself makes the side with HF too high.", "smiles": "F + O[SiH2][GeH3] >> O[SiH2]F + [GeH4]", "free_energy_at_25_C_kJ_per_mol": {"ωB97M-V": -136.2, "PBE0-D3(BJ)": -117.9, "r²SCAN-D4": -133.3, "LC-ωPBE-D3(BJ)": -126.2, "CCSD(T)": -132.5, "ωB97M-V in C-PCM": -137.8}, "energy_without_thermal_terms_by_ωB97M-V_kJ_per_mol": -130.7}, "starts_in_the_search": 9354, "series": ["Si–GeH₃, with H or OH on the centre, in which what changes is the number of OH groups on the centre", "MH₂(OH)–M′H₃, in which what changes is the elements M and M′", "SiH₂(OH)–GeH₃ with each etchant"], "structures_ang": {"the separate cluster": ["O 0.333 -1.542 1.382", "Si -0.451 -0.952 0.032", "Ge 0.114 1.328 -0.421", "H 1.301 -1.498 1.406", "H -1.893 -1.094 0.346", "H -0.136 -1.789 -1.157", "H 1.632 1.480 -0.653", "H -0.284 2.247 0.753", "H -0.616 1.819 -1.689"], "the reactants' complex": ["O -0.940 0.180 1.523", "Si -2.410 -0.424 1.066", "Ge -2.507 -1.072 -1.238", "F 1.153 -1.222 1.452", "N 2.608 0.981 1.370", "O 0.818 0.968 -2.164", "O 1.354 -1.511 -1.130", "O 0.363 2.293 0.225", "H -0.124 -0.423 1.509", "H -3.396 0.660 1.306", "H -2.785 -1.595 1.907", "H -2.115 0.087 -2.179", "H -1.583 -2.269 -1.550", "H -3.949 -1.498 -1.599", "H 1.900 1.637 0.965", "H 2.924 1.322 2.283", "H 3.415 0.909 0.741", "H 2.130 0.039 1.467", "H -0.032 0.881 -2.621", "H 1.004 0.059 -1.812", "H 0.625 -2.085 -1.408", "H 1.266 -1.448 -0.139", "H 0.491 1.891 -0.668", "H -0.207 1.643 0.692"], "saddle 1": ["O 1.319 0.963 -1.395", "Si 0.027 0.016 -1.940", "Ge -0.940 -1.650 -0.519", "F -1.064 1.439 -0.744", "N 1.365 -0.479 2.351", "O 3.165 -0.286 0.199", "O -0.584 1.449 1.820", "O -3.655 1.220 -1.203", "H 1.014 1.701 -0.843", "H 0.892 -0.911 -2.769", "H -0.854 0.580 -2.992", "H 0.165 -2.385 0.283", "H -1.611 -2.740 -1.396", "H -1.995 -1.185 0.507", "H 2.070 -0.453 1.575", "H 0.612 0.233 2.169", "H 0.945 -1.413 2.393", "H 1.825 -0.278 3.245", "H 3.391 -1.139 -0.202", "H 2.558 0.149 -0.449", "H -1.419 1.255 2.271", "H -0.804 1.441 0.849", "H -3.741 1.168 -2.166", "H -2.681 1.305 -1.044"], "intermediate 1": ["O -1.840 -1.935 -0.276", "Si -1.788 -0.240 -0.875", "Ge 0.261 -0.450 -2.119", "F -1.767 1.556 -1.392", "N 1.844 -0.312 1.420", "O -0.039 3.206 -0.275", "O 0.194 -2.561 1.328", "O 0.347 1.951 2.122", "H -1.939 -2.602 -0.972", "H -1.753 0.247 0.527", "H -3.073 -0.347 -1.622", "H 0.094 -0.052 -3.611", "H 1.378 0.485 -1.581", "H 0.876 -1.875 -2.125", "H 2.599 -0.456 2.097", "H 1.273 0.526 1.699", "H 1.235 -1.169 1.379", "H 2.252 -0.143 0.494", "H 0.776 3.155 -0.796", "H -0.674 2.601 -0.735", "H 0.653 -3.318 0.935", "H -0.570 -2.368 0.709", "H 0.199 2.430 1.265", "H -0.538 1.672 2.403"], "saddle 2": ["O 1.282 1.030 0.388", "Si 0.293 2.295 0.028", "Ge -0.289 0.769 -2.829", "F 0.424 3.125 1.451", "N -1.198 -1.647 -0.129", "O -1.557 -0.417 2.360", "O 1.548 -1.334 -0.908", "O 1.097 -0.046 2.918", "H 1.378 0.225 -0.180", "H -1.147 1.997 -0.023", "H 0.822 3.268 -0.939", "H -0.703 1.241 -4.303", "H 0.628 -0.455 -3.353", "H -1.589 -0.163 -2.637", "H -1.369 -1.193 0.804", "H -1.625 -1.088 -0.882", "H -1.604 -2.588 -0.137", "H -0.178 -1.700 -0.317", "H -1.976 -0.994 3.016", "H -0.628 -0.289 2.679", "H 1.468 -1.204 -1.873", "H 2.357 -1.851 -0.768", "H 1.266 0.388 2.049", "H 1.301 0.629 3.582"], "intermediate 2": ["O 2.102 0.545 -0.008", "Si 2.340 2.017 0.651", "Ge 0.161 0.351 -2.596", "F 1.019 2.446 1.515", "N -2.473 -0.227 0.114", "O -0.891 0.352 2.375", "O -0.937 -2.513 -0.534", "O 0.876 -1.540 1.340", "H 1.537 0.496 -0.866", "H 2.497 3.072 -0.367", "H 3.444 1.932 1.621", "H -0.326 -1.131 -2.966", "H -1.318 0.939 -2.433", "H 0.349 0.822 -4.106", "H -3.475 -0.335 0.295", "H -2.044 -1.143 -0.161", "H -1.977 0.108 0.974", "H -2.330 0.441 -0.655", "H -0.389 1.170 2.227", "H -0.250 -0.363 2.152", "H -0.226 -2.262 0.100", "H -0.614 -2.208 -1.401", "H 1.437 -0.870 0.885", "H 1.487 -2.100 1.843"], "saddle 3": ["O -0.232 -0.091 1.585", "Si -0.794 -0.322 3.082", "Ge -1.214 -1.868 -0.752", "F -2.068 0.668 3.352", "N -0.007 1.363 -2.310", "O -0.509 2.309 0.283", "O 2.377 0.168 0.809", "O 2.082 -0.458 -1.838", "H -0.645 -0.807 0.689", "H -1.323 -1.689 3.278", "H 0.206 0.051 4.105", "H -0.099 -2.667 -1.539", "H -2.260 -3.030 -0.539", "H -1.893 -1.129 -1.973", "H 0.250 2.108 -2.965", "H 0.790 0.687 -2.198", "H -0.825 0.859 -2.671", "H -0.240 1.772 -1.371", "H -1.416 2.618 0.430", "H -0.437 1.472 0.805", "H 1.459 0.060 1.164", "H 2.916 -0.462 1.309", "H 2.232 -0.282 -0.874", "H 1.651 -1.328 -1.862"], "the products' complex": ["O 0.101 1.397 0.244", "Si -0.768 2.442 -0.579", "Ge -1.431 -1.584 -2.025", "F -0.548 2.248 -2.197", "N -0.685 -0.712 1.683", "O 1.947 -0.203 -0.834", "O 1.632 -2.224 0.985", "O 1.941 1.977 2.106", "H -0.314 -0.951 -2.873", "H -0.377 3.858 -0.346", "H -2.234 2.280 -0.399", "H -0.813 -2.540 -0.991", "H -2.217 -0.480 -1.300", "H -2.384 -2.371 -2.944", "H -1.568 -1.122 1.364", "H -0.458 0.167 1.114", "H 0.091 -1.393 1.533", "H -0.761 -0.483 2.678", "H 1.252 0.425 -0.485", "H 1.605 -0.491 -1.694", "H 1.431 -3.046 0.513", "H 1.807 -1.555 0.274", "H 1.241 1.811 1.417", "H 1.514 2.554 2.756"]}, "run_times": ["search by a learned potential (OrbMol-v2) plus a model of solvation (24 atoms): 528 s on 32 vCPUs (AMD EPYC).", "convergence of saddles, with the descents to their ends, by B3LYP-D4 in C-PCM water, in PySCF, 3 runs (24 atoms): 623 to 844 s each on 8 vCPUs (AMD EPYC, Intel Xeon).", "relaxation of the lowest candidates by B3LYP-D4 in C-PCM water, in PySCF, 4 runs (24 atoms): 288 to 506 s each on 8 vCPUs (AMD EPYC, Intel Xeon).", "vibrations by B3LYP-D4 in C-PCM water, in PySCF, 7 runs (24 atoms): 410 to 936 s each on 16 vCPUs (AMD EPYC).", "search by a learned potential (OrbMol-v2) plus a model of solvation, 4 runs (2 to 9 atoms): 11 to 99 s each on 4 vCPUs (AMD EPYC).", "relaxation of the lowest candidates by B3LYP-D4 in C-PCM water, in PySCF, 5 runs (2 to 15 atoms): 12 to 152 s each on 4 vCPUs (AMD EPYC, Intel Xeon).", "vibrations by B3LYP-D4 in C-PCM water, in PySCF, 5 runs (2 to 15 atoms): 7 to 250 s each on 4 vCPUs (AMD EPYC).", "search by a learned potential (OrbMol-v2) plus a model of solvation (15 atoms): 397 s on 16 vCPUs (AMD EPYC).", "def2-TZVPD single points in PySCF, in four functionals in SMD water, and in ωB97M-V also in C-PCM and a vacuum, 12 runs (2 to 24 atoms): 11 to 715 s each on 4 vCPUs (AMD EPYC, Intel Xeon)."]}